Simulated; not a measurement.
{"formula": "Ba5Ni", "space_group": "Cm", "property": "plasma frequency and Fermi velocity", "method": {"name": "r²SCAN", "program": "The DFT code and BoltzTraP2 26.3.1", "known_error": "In our tests on 28 metals, its plasma frequencies missed the measured ones by 13% in the median and were mostly too high, most of all in the magnets Fe and FeSn, at 1.7 and 2.6 times the measured."}, "notes": ["BoltzTraP2 interpolated the bands from 1472 irreducible k-points. The sums over the Fermi surface are at 300 K, without spin–orbit coupling. The plasma frequency is Drude's, unscreened. All electrons are taken to have one mean free path λ, which isn't calculated. Correlations that make electrons heavier are left out.", "These are the figures of the magnetic order that is given, and can change much with that order.", "The remaining notes are on the crystal's structure and ground state.", "r²SCAN can give a metal moments that are too large, or that the real one lacks, and can choose the wrong order."], "values": {"plasma_frequency_eV": 0.67, "rms_fermi_velocity_1e5_m_per_s": 1.83, "resistivity_times_mean_free_path_1e-16_ohm_m2": 218, "lowest_plasma_frequency_eV": 0.59, "highest_plasma_frequency_eV": 0.73, "resistivity_times_mean_free_path_along_best_axis_1e-16_ohm_m2": 193, "resistivity_times_mean_free_path_along_worst_axis_1e-16_ohm_m2": 267, "spin_polarisation_of_current_percent": 23}, "structure": {"cell": {"a": 14.93, "b": 4.188, "c": 10.494, "beta": 104.07}, "sites": [["Ba", "2a", 0, 0, 0], ["Ba", "2a", 0.0984, 0, 0.4115], ["Ba", "2a", 0.2955, 0, 0.2195], ["Ba", "2a", 0.3948, 0, 0.6018], ["Ba", "2a", 0.7059, 0, 0.7853], ["Ni", "2a", 0.753, 0, 0.4794]], "relaxed_in": "r²SCAN", "starting_structure": "a calculated one from the Alexandria database"}, "ground_state": {"method": "r²SCAN", "program": "dft", "energy_above_hull_meV_per_atom": 86, "magnetic_order": "ferrimagnetic"}, "notes_on_the_results": {"notes": ["The plasma frequency is 0.73 eV at 19° from [10−1], 0.69 along b and 0.59 along [101], with a root mean square of 0.67.", "The resistivity times λ is 193 × 10⁻¹⁶ Ω m² at 18° from c, 208 along b and 267 at 18° from the normal to the bc plane, with a harmonic mean of 218.", "The mean plasma frequency is 0.53 eV for the spin of the positive moments and 0.42 eV for the spin of the negative moments, which add in squares. In these sums the two spins have 0.15 and 0.12 states per eV and atom, with root-mean-square velocities of 1.92 and 1.71 × 10⁵ m/s. With one relaxation time, the current's spin polarisation is 23%, in favour of the spin of the positive moments."]}, "run_times": {"this_property": ["r²SCAN single point with band energies, 8 runs (6 atoms, 324 k-points, spin-polarised): from 80 s (bands at 69 k-points) to 2.6 min (bands at 736 k-points) on 16 vCPUs (AMD EPYC), summing to 16 min.", "BoltzTraP2, band interpolation and Boltzmann transport, 4 runs (6 atoms, 11 bands): from 3 s (69 irreducible k-points) to 10 s (1,472 irreducible k-points) on 4 vCPUs (Intel Xeon), summing to 20 s.", "Together these used 4.2 vCPU-hours."]}}